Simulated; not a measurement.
{"formula": "Sc6CuIn2", "space_group": "P-62m", "property": "relaxed structure and formation energy", "method": {"name": "r²SCAN", "program": "dft", "known_error": "On alloys and other crystals with few anions or none in our tests, it missed measured formation enthalpies by 0.05 eV per atom and volumes by 1.5% on average. Its competing phases and elements may have used any of our builds. Put on one zero, their energies agreed within 0.13 meV per atom in nine of ten, but about one magnetic run in fifty ended in another state."}, "notes": ["A learned potential took the relaxation's first steps, and DFT finished it. No distortion of lower symmetry was looked for, except any that an order of spins or orbitals brings, so the crystal may be unstable against one.", "The hull is built from a list of measured and predicted phases of these elements, in the same method. Most of those were relaxed by a learned potential and then loosely by DFT, which in a few left the potential's cell as it was.", "In our tests the cohesive energies of 22 transition metals missed by 0.4 eV per atom on average, and a compound carries its elements' errors in proportion.", "The states at the Fermi level are averaged over about 0.1 eV.", "A label such as Sc1 counts that element's sites, in the structure's order.", "The formation energy is relative to hcp Sc (ferromagnetic in r²SCAN, unlike the real metal; the moments lower that metal by about 40 meV per Sc atom), fcc Cu and tetragonal In.", "Our list of phases has no other structure of this formula, so none was compared.", "r²SCAN can give a metal moments that are too large, or that the real one lacks, and can choose the wrong order."], "structure": {"cell": {"a": 8.145, "c": 3.518}, "sites": [["Sc", "3f", 0.3943, 0, 0], ["Sc", "3g", 0.7537, 0, 0.5], ["Cu", "1a", 0, 0, 0], ["In", "2d", "1/3", "2/3", 0.5]], "relaxed_in": "r²SCAN", "before_relaxation": {"source": "a calculated one from the Alexandria database", "space_group": "P-62m", "cell": {"a": 8.197, "c": 3.502}, "sites": [["Sc", "3f", 0.3881, 0, 0], ["Sc", "3g", 0.7479, 0, 0.5], ["Cu", "1a", 0, 0, 0], ["In", "2d", "1/3", "2/3", 0.5]]}}, "values": {"formation_energy_eV_per_atom": -0.368, "energy_above_hull_meV_per_atom": 20, "cohesive_energy_eV_per_atom": 4.02, "band_gap_eV": 0.0, "states_at_fermi_level_per_eV_per_atom": 0.59, "unenhanced_sommerfeld_coefficient_mJ_per_K2_per_mol_of_atoms": 1.4, "density_g_per_cm3": 4.62, "volume_Å3_per_atom": 22.46, "magnetic_order": "ferromagnetic", "kind_of_order_is_decided_in_this_method": true, "net_moment_μB_per_formula_unit": 3.99, "dimensions_of_bonding": 3, "is_polar": false, "nearest_neighbours_Å": {"Sc–Cu": 2.67, "Sc–In": 3.06}, "neighbours": {"Sc1": "4 In at 3.06 Å, 1 Cu at 3.21 Å and 8 Sc (4 at 3.32, 2 at 3.42 and 2 at 3.52 Å)", "Sc2": "2 Cu at 2.67 Å (82° apart), 2 In at 3.13 Å and 10 Sc at 3.32 to 3.52 Å", "Cu": "9 Sc (6 at 2.67 and 3 at 3.21 Å)", "In": "9 Sc (6 at 3.06 and 3 at 3.13 Å) and 2 In at 3.52 Å"}, "shortest_distances_of_other_pairs_Å": {"Cu–Cu": 3.52}, "lowest_mixture_of_other_formulas": [{"formula": "Sc3In", "space_group": "P6_3/mmc", "share_of_atoms": 0.444, "formation_energy_eV_per_atom": -0.382, "structure_is_from": "the Materials Project"}, {"formula": "Sc2In", "space_group": "P6_3/mmc", "share_of_atoms": 0.333, "formation_energy_eV_per_atom": -0.477, "structure_is_from": "the Materials Project"}, {"formula": "ScCu", "space_group": "Pm-3m", "share_of_atoms": 0.222, "formation_energy_eV_per_atom": -0.27, "structure_is_from": "the Materials Project"}], "energy_above_that_mixture_meV_per_atom": 20}, "run_times": {"relaxation_and_ground_state": ["The learned potential PET-MAD, first guess at the structure, which DFT may not use (9 atoms): 12 s on 4 vCPUs (AMD EPYC).", "r²SCAN single point, 9 runs (9 atoms): from 12 s (250 k-points, light settings) to 65 s (250 k-points, spin-polarised, light settings) on 4 vCPUs (AMD EPYC), summing to 5.8 min.", "r²SCAN single point, 3 runs (18 atoms, spin-polarised): from 42 s (180 k-points, light settings) to 1.8 min (252 k-points) on 16 vCPUs (AMD EPYC), summing to 3.3 min.", "r²SCAN relaxation, 2 runs (spin-polarised): 21 s (9 atoms, 275 k-points, 5 steps) and 1.8 min (18 atoms, 252 k-points, 4 steps) on 16 vCPUs (AMD EPYC).", "r²SCAN single point, 2 runs (18 atoms, 5×5×5 k-mesh, spin-polarised, light settings): 2.1 to 3.8 min each on 16 vCPUs (AMD EPYC).", "r²SCAN single point with band energies (9 atoms, 504 k-points, bands at 118 k-points, spin-polarised): 28 s on 16 vCPUs (AMD EPYC).", "Together these used 3.6 vCPU-hours."]}}